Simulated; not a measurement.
{"formula": "Mg2HfPd3", "space_group": "P4/mmm", "property": "orbital make-up of the electronic states", "method": {"name": "r²SCAN, with Löwdin's projections of the states", "program": "our DFT code", "known_error": "In our tests on 61 crystals, our DFT code and VASP agreed within 0.05 eV on a centre and 1 point on a share nine times in ten, but another choice of orbitals often changes a share by 10 to 60% of itself, and typically moves a centre by 0.1 eV, or by 0.3 for an early metal's d and 0.7 for a metal's p."}, "notes": ["Our DFT code projects the states on free atoms' orbitals, made orthogonal by Löwdin's method, and our own script averages over energy, so counts and shares are approximate.", "A shell's centre is the mean energy of the middle 80% of its filled states, over all its element's atoms, and its marks are the means around their 10% and 90% points. Its count includes its share of the bonds, so a formally empty shell has one too.", "Energies are from the Fermi level, and states are counted down to −12 eV, or −17 for Hf 5d. A shell may have gaps between its marks, so its centre is a mean and needn't be a level. Weight in a distant band can pull a mark far out, and the centre too.", "Densities of states are of both spins, and are converged to about 5%, except beside narrow peaks and in dips. Those at the Fermi level are averaged over about 0.1 eV, so beside a steep edge they take in its tail.", "These states are calculated without spin–orbit coupling, which would split Hf 5d."], "caution": "Some of these results are doubtful; see the notes after them.", "structure": {"cell": {"a": 3.251, "c": 9.553}, "sites": [["Mg", "2g", 0, 0, 0.3408], ["Hf", "1a", 0, 0, 0], ["Pd", "1d", 0.5, 0.5, 0.5], ["Pd", "2h", 0.5, 0.5, 0.1663]], "relaxed_in": "r²SCAN", "starting_structure": "a calculated one from the Alexandria database"}, "values": {"filled_shells": {"Hf 5d": {"electrons_per_atom": 2.9, "centre_eV": -3.16, "lower_mark_eV": -5.3, "upper_mark_eV": -0.4}, "Pd 4d": {"electrons_per_atom": 9.4, "centre_eV": -3.59, "lower_mark_eV": -4.9, "upper_mark_eV": -2.2}}, "states_at_the_fermi_level_per_eV_per_atom": 0.47, "mean_states_per_eV_per_atom_in_ranges_from_the_fermi_level": {"−1.5 to 0 eV": 0.37, "−0.3 to 0 eV": 0.49, "0 to 0.3 eV": 0.52, "0 to 1.5 eV": 0.54}, "shares_at_the_fermi_level_percent": {"Hf 5d": 29, "Pd 4d": 22, "the rest": 49}, "states_at_the_fermi_level_per_eV_per_atom_of_its_element": {"Hf 5d": 0.83, "Pd 4d": 0.21}}, "ground_state": {"method": "r²SCAN", "program": "our DFT code", "energy_above_hull_meV_per_atom": 18, "magnetic_order": "none"}, "notes_on_the_results": {"notes": ["Within 1.5 eV of the Fermi level the density of states, per eV and atom and averaged over about 0.1 eV, is highest (0.62) at +0.70 eV. Within 1.5 eV of the Fermi level it is lowest (0.26) at −1.20 eV.", "The rest of the states lies in shells that aren't named, such as most elements' outer s, or in no orbital, as between the atoms. At the Fermi level it is so large that the named shells are a poor description. Most metals' empty p shells aren't projected on, so their neighbours' counts and shares take in part of that weight.", "The remaining notes are on the crystal's structure and ground state.", "The crystal lies 18 meV per atom above another structure of this formula, one built by analogy with a form of Mg₂Pd₃Zn, in space group Cmmm."]}, "run_times": {"this_property": ["Our DFT code, r²SCAN single point with density of states (6 atoms, 484 k-points, 2,800-point k-mesh for the density of states): 23 s on 4 vCPUs (AMD EPYC)."]}}